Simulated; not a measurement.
{"formula": "Er2Ti2O7", "space_group": "Fd-3m", "property": "electric field gradients and quadrupole couplings", "method": {"name": "r²SCAN", "program": "our DFT code", "known_error": "In our tests on 74 crystals, 83 quadrupole couplings of various elements lay typically 10% from the measured ones, and within 25% four times in five, though small ones can be far off."}, "notes": ["The gradients are for atoms at rest. Vzz is the tensor's principal value of largest size. A coupling is the size of eQVzz/h, for the isotope's tabulated quadrupole moment Q (Stone, IAEA, INDC(NDS)-0833, 2021). A site's number counts its element's sites in the structure's order.", "Any hyperfine field from the 4f moments of Er is left out.", "The remaining notes are on the crystal's structure and ground state.", "Er is calculated as trivalent, with its 4f electrons held in the core, so their moment and levels are left out. Its PAW file is pslibrary's, regenerated with an added f projector that was set by agreement with VASP.", "The gap in r²SCAN is usually too narrow, but the 4f levels that are left out, above all Pr's and Tb's, can really lie inside a wide gap, and make the real one narrower still."], "caution": "The crystal's structure or ground state is in some doubt; see the notes after the results.", "structure": {"origin_choice": 2, "cell": {"a": 10.027}, "sites": [["Er", "16c", 0, 0, 0], ["Ti", "16d", 0.5, 0.5, 0.5], ["O", "8a", 0.125, 0.125, 0.125], ["O", "48f", 0.4185, 0.125, 0.125]], "relaxed_in": "r²SCAN", "starting_structure": "a calculated one from the Materials Project"}, "values": {"sites": {"Er": {"Vzz_1e21_V_per_m2": null}, "Ti": {"Vzz_1e21_V_per_m2": 4.92, "asymmetry": 0.0, "Vzz_axis": "along ⟨111⟩", "isotope": "49Ti", "quadrupole_coupling_size_MHz": 29.4, "highest_NQR_line_MHz": 6.29}, "O1": {"Vzz_1e21_V_per_m2": 0.0}, "O2": {"Vzz_1e21_V_per_m2": 1.28, "asymmetry": 0.72, "isotope": "17O", "quadrupole_coupling_size_MHz": 0.793, "highest_NQR_line_MHz": 0.22}}}, "ground_state": {"method": "r²SCAN", "program": "our DFT code", "energy_above_hull_meV_per_atom": 0, "magnetic_order_without_4f_moments": "none"}, "notes_on_the_results": {"notes": ["In 10²¹ V/m², Vzz comes out as −28.8 (asymmetry 0.00) at Er. That isn't given as a value, since the 4f electrons are frozen as a round shell, which leaves out their own gradient.", "Among the atoms of Ti, Vzz lies along 4 different directions.", "The remaining notes are on the crystal's structure and ground state.", "Learned potentials relaxed some other structures of this formula and put them higher, and DFT didn't calculate them, so one may still be lower."]}, "run_times": {"this_property": ["Our DFT code, r²SCAN single point with electric field gradients (22 atoms, 6×6×6 k-mesh): 12 s on 4 vCPUs (AMD EPYC)."]}}